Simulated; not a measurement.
{"formula": "PbS", "space_group": "Fm-3m", "property": "the bulk modulus, at the volume where the RPA's energy is least", "method": {"name": "the RPA on the bulk modulus, starting from the crystal as relaxed in r²SCAN+rVV10", "program": "VASP 6.6.1; our DFT code", "by_quantity": ["bulk modulus: RPA"], "in_general": "Exact exchange plus correlation in the random-phase approximation (RPA), on r²SCAN's orbitals, at five volumes, without vibrations. The ground state's own method gives the curve's shape. Against measurements listed by Goldzak et al. (2022) and Levämäki et al. (2014), it missed on average by 2% for seven simple insulators, 4% for ten nonmagnetic transition metals and 7% for five soft metals. r²SCAN missed by 3, 8 and 6%. VASP gives the exchange and correlation energies, or our DFT code for a soft metal, and in a check the other repeats them. Our own scripts choose the cells, combine and extrapolate the runs, and fit the curve.", "caveats": ["The error is judged from the energies' scatter and their changes with the settings, and from the error of the volume, on which a modulus depends steeply. It leaves out the RPA's own error."]}, "notes": ["VASP calculated the energy by the RPA, with exact exchange, on r²SCAN's orbitals, at 21.46, 23.72, 26.22, 28.97 and 32.02 Å³ per atom.", "The error is judged from the energies' scatter and their changes with the settings, and from the error of the volume, on which a modulus depends steeply. It leaves out the RPA's own error. The calculations went as far as 125 k-points."], "structure": {"cell": {"a": 5.941}, "sites": [["Pb", "4a", 0, 0, 0], ["S", "4b", 0.5, 0.5, 0.5]], "relaxed_in": "r²SCAN+rVV10", "starting_structure": "a measured one from the Crystallography Open Database"}, "values": {"bulk_modulus_by_the_RPA_in_GPa": 64}, "notes_on_the_results": {"notes": ["Bulk modulus by the RPA: 64 ± 3 GPa, at zero pressure and without vibrations. That is at 26.17 Å³ per atom, where its energy is least.", "From the same cells r²SCAN+rVV10 gives 60 GPa, at its own 26.22 Å³ per atom.", "At those volumes the RPA's energy lies 238, 54, 0, 55 and 181 meV per atom above the lowest of them, and r²SCAN+rVV10's figures are 229, 53, 0, 46 and 170.", "r²SCAN+rVV10's curve is scaled and tilted to fit the RPA's energies, which scatter about it by 3.4 meV per atom. The symmetry is kept, so nothing here tests whether the crystal is stable."], "on_the_method": {"uncertainty_of_the_calculation": {"bulk modulus": "2.4 GPa"}}}, "run_times": {"this_calculation": ["Our DFT code, r²SCAN+rVV10 relaxation in a fixed cell, 5 runs (2 atoms, 9×9×9 k-mesh, 1 step): 2 to 8 s each on 4 vCPUs, summing to 18 s."]}}